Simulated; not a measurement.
{"formula": "Co3InSnS2", "space_group": "R-3m", "property": "point defect", "of": {"defect": "N on S's site"}, "method": {"name": "DD-RSH-CAM supercell at one k-point, with the atoms held where r²SCAN left them after a search in PBEsol, and corrected for its size", "program": "VASP 6.6.1, with our DFT code for the band gap and the permittivities, and pydefect 0.10.1 for the correction", "known_error": "Four deep acceptors' levels were 0.4 to 1.2 eV deeper than measured."}, "notes": ["Charges from +1 to −1 were calculated, in a supercell of 56 atoms whose images lie 10.5 Å apart. There, at one mean-value k-point, away from Γ, VASP relaxed nine defect structures with PBEsol, and then, with r²SCAN, the best at each charge that the defect held. A relaxation stops, often at its first step in the second functional, once it is predicted to gain under 4 meV more in the first or 8 meV in the second, and that gain is counted. One that runs out of steps may have up to 50 meV left. The size correction (after Kumagai and Oba) uses a static permittivity of 51 to 52 by axis.", "VASP then ran DD-RSH-CAM on three of the defect's structures and on the perfect cell, with the atoms held. Those are the states that were stable in r²SCAN or might become so, and the hybrid hasn't tested any other charge. The valence-band top is the perfect cell's highest level, moved by r²SCAN's step from its k-point to the true top, and the gap of 0.3 eV is DD-RSH-CAM's by our DFT code. These values leave out spin–orbit coupling, which hardly changes the ground state's gap. DD-RSH-CAM's share of exact exchange falls from 100% at short range to 3% at long range, which is the inverse of the crystal's electronic permittivity, and is half way between at 0.3 Å. Where a band edge is made of d levels whose shell isn't full, DD-RSH-CAM's gap can be far too wide: by 1 to 3 eV in the monoxides from MnO to NiO (Liu et al., 2020, J. Phys.: Condens. Matter 32, 015502). In our tests it is 0.7 eV too wide in TiO₂, whose shell is empty, and in LiCoO₂, whose cobalt has no moment, it is 6.5 eV where HSE06 gives 4.2.", "The remaining notes are on the crystal's structure and ground state.", "r²SCAN puts the magnetic metals Cr, Fe and Co too low in energy beside many of their compounds, so this crystal's energy above the hull may be too high."], "caution": "Some of these results are doubtful; see the notes after them.", "values": {}, "structure": {"cell": {"a": 5.252, "c": 13.528}, "sites": [["Co", "9d", 0.5, 0, 0.5], ["In", "3a", 0, 0, 0], ["Sn", "3b", 0, 0, 0.5], ["S", "6c", 0, 0, 0.279]], "relaxed_in": "r²SCAN", "starting_structure": "a calculated one from the Materials Project"}, "ground_state": {"method": "r²SCAN", "program": "our DFT code", "energy_above_hull_meV_per_atom": 34, "magnetic_order": "none"}, "notes_on_the_results": {"notes": ["Its levels in DD-RSH-CAM aren't settled, since not every run finished soundly.", "Counting from the valence-band top, the study from r²SCAN's energies, in HSE06's gap of 0.7 eV, has (+1/0) at 0.23 eV; (0/−1) at 0.47 eV. That puts (+1/0) 0.49 eV and (0/−1) 0.25 eV below HSE06's conduction-band bottom.", "These further numbers aren't settled. By DD-RSH-CAM's own states, at +1 and −1, (+1/−1) lies 0.05 eV above the valence-band top.", "The remaining notes are on the crystal's structure and ground state.", "In r²SCAN, a gap as narrow as this crystal's is often half the real one, or less."]}, "run_times": {"this_property": ["Our DFT code, r²SCAN DFPT permittivity and Born charges with their ground state (7 atoms, 7×7×7 k-mesh, further k-points of its own for the field's response): 19 s on 16 vCPUs (AMD EPYC).", "Our DFT code, RPA@r²SCAN dielectric matrix at one q-point with its ground state (7 atoms, 4 k-points, 967 empty bands, 150 eV screening cutoff): 8 s on 16 vCPUs (AMD EPYC).", "Our DFT code, DD-RSH-CAM single point, 2 runs (7 atoms, 5×5×5 k-mesh): 32 to 34 s each on 16 vCPUs (AMD EPYC).", "Our DFT code, DD-RSH-CAM's screened stand-in single point with band energies, 2 runs (7 atoms, 5×5×5 k-mesh): 57 s (bands at 3 k-points) and 73 s (bands at 5 k-points) on 16 vCPUs (AMD EPYC).", "Our DFT code, r²SCAN single point (7 atoms, 108 k-points): 7 s on 4 vCPUs (AMD EPYC).", "Our DFT code, HSE06 single point with band energies, 2 runs (7 atoms, 5×5×5 k-mesh): 35 s (bands at 3 k-points) and 49 s (bands at 5 k-points) on 16 vCPUs (AMD EPYC).", "Our DFT code, HSE06 single point (7 atoms, 5×5×5 k-mesh): 21 s on 16 vCPUs (AMD EPYC).", "Our DFT code, r²SCAN single point with band energies (7 atoms, 6×6×6 k-mesh, bands at 4 k-points): 7 s on 4 vCPUs (AMD EPYC).", "Our DFT code, r²SCAN DFPT Γ-point phonons, permittivity and Born charges with their ground state (7 atoms, 7×7×7 k-mesh, further k-points of its own for the field's response): 45 s on 16 vCPUs (AMD EPYC).", "pydefect, finite-size charge corrections, 10 runs: 2 to 3 s each on 4 vCPUs, summing to 22 s.", "Its runs, timed or not, include those on the perfect crystal, and the semilocal search for the defect's structures."]}}